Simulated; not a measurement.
{"property": "adsorption energy", "adsorbate": "SiH(NMe2)3", "adsorbate_name": "tris(dimethylamino)silane", "adsorbate_formula": "C6H19N3Si", "surface": "bare W(110)", "series": ["Adsorption of the dimethylaminosilanes on bare W(110), changing the number of amino groups", "Adsorption of SiH(NMe2)3 on the close-packed faces of bare metals, changing the metal", "Adsorption of SiH(NMe2)3 on the metals, nitrides and oxides that meet in selective deposition, changing the surface"], "definition": "The energy of the slab with one adsorbate, less those of the relaxed clean slab and the free adsorbate, so that a negative one means binding. It has no zero-point, thermal or spin–orbit term.", "method": "Plane-wave PAW DFT, with a dipole correction and Gaussian smearing of 0.2 eV, extrapolated to none. r²SCAN+rVV10 relaxed the slabs at a cutoff of 570 eV with a Γ-centred 3×3 mesh. rev-vdW-DF2 and vdW-DF2 each relaxed the lowest structure and its references again, with no search of its own (so a looser form may be lower in it) and with the slab scaled to its own lattice, at 510 eV (570 for vdW-DF2). The free adsorbate is in a box, at Γ with 0.01 eV of smearing, relaxed from a conformer that the learned potential OrbMol chose. The DFT code's cutoffs are the middle of a smooth edge, and its single points have its search for lower electronic states. The slab's runs have no spin.", "slab": "The slab was cut from the bulk crystal, with 4 atomic layers. The lowest 2 are held at the bulk's places. Its cell has 64 W, and one adsorbate on one side, which is 0.88 per nm².", "search": "The learned potential PET-MAD with D3 and another learned potential proposed poses from 240 starts and 48 further moves. DFT took a few steps in 12 trials, and went on to relax 3. The search was for the whole molecule, and didn't look for its reactions, whose products may lie much lower. Starts were put in contact, so a barrier may lie between the gas and a structure here.", "known_errors": "Against 16 measured energies of NH₃ and small organic molecules on Cu, Ag, Au and Pt, r²SCAN+rVV10 failed our check. It missed them by 0.22 eV on average (31% of their mean), always binding too strongly, and changes between like cases by 0.22 eV (42%). The other methods' errors in the energies were 11% in rev-vdW-DF2, 34% in vdW-DF2 and 55% in RPBE (4 cases). None of those adsorbates had Si. Against the RPA on its own structures, on Cu, Ru, Mo and TiN, r²SCAN+rVV10 bound molecules more strongly by 0.42 eV on average (44%, in 38 cases), and atoms and radicals by 0.45 eV (12%, in 17). rev-vdW-DF2 did so by 21% and 13%. In 70 random cases, two searches that were at least as thorough as this one differed by over 0.05 eV in five (by up to 1.2 eV, or about 50%), and in a sixth only one of them found a minimum with the molecule whole. So a lower structure is missed in a few per cent or more. In 25 cases, 1.3 to 2 times the area moved the energy by 0.02 eV on average (1%), and 0.19 at most. On ten metallic faces two more held layers moved CO's and O's energies by 0.06 eV on average (2%), and by 0.13 at most.", "adsorption_energy_eV": {"r²SCAN+rVV10": -2.29, "rev-vdW-DF2": -1.93, "vdW-DF2": -0.47}, "agreement": "The 3 functionals agree on the sign. They span 1.82 eV, or 79% of r²SCAN+rVV10's value.", "lower_product_from_another_start": {"about": "So in r²SCAN+rVV10 the whole adsorbate is at best metastable. The barrier to this wasn't calculated and may be high, and other products may lie lower.", "binding": "It is split into C6H18N3Si (bonded to the surface's W) and H (bonded to the surface's W). Within the adsorbate 1 C–H bond opened.", "energy_from_the_same_zero_eV": {"r²SCAN+rVV10": -4.13, "rev-vdW-DF2": null, "vdW-DF2": null}, "why_null": {"rev-vdW-DF2": "It didn't keep this form in that functional. It is split into C6H17N3Si (bonded to the surface's W) and 2 × H (bonded to the surface's W). Within the adsorbate 1 Si–H and 1 C–H bonds opened.", "vdW-DF2": "It didn't keep this form in that functional. It is split into C6H17N3Si (bonded to the surface's W) and 2 × H (bonded to the surface's W). Within the adsorbate 1 Si–H and 1 C–H bonds opened."}}, "log10_of_the_desorption_rate_per_s": {"about": "Only an estimate, which takes the binding energy for the barrier. Its prefactor of 1e16 per second is assumed, and could be off by two or three powers of ten. Each 0.1 eV of error in the energy is about another, and r²SCAN+rVV10 mostly binds too strongly, so the true rate is probably higher, and may lie outside the range. A reaction may come first.", "150 °C": {"r²SCAN+rVV10": -11, "range_over_the_functionals": [-11, 10]}, "300 °C": {"r²SCAN+rVV10": -4, "range_over_the_functionals": [-4, 12]}}, "in_r²SCAN+rVV10": {"geometry": {"about": "A bond here is a distance within 0.4 Å of the sum of two covalent radii, or 0.3 Å with H.", "binding": "3 of its N are each bonded to 1 W of the surface.", "bonds_to_the_surface": {"adsorbate N (which had bonds to 2 C and 1 Si) to surface W": {"ang": [2.27, 2.27, 2.28], "bond_index_ICOBI": [0.39, 0.39, 0.39]}}, "height_of_its_lowest_N_over_the_outermost_W_ang": 2.35, "its_most_changed_bonds_free_and_adsorbed_ang": {"Si–N": [[1.716, 1.868], [1.713, 1.865], [1.718, 1.865]], "Si–H": [[1.49, 1.535]], "C–N": [[1.448, 1.482], [1.446, 1.48], [1.447, 1.481], [1.445, 1.477]]}, "largest_move_in_the_slab_but_for_H_ang": {"W": 0.16}, "shortest_distance_to_its_periodic_images_ang": 3.74}, "parts_of_the_energy_eV": {"straining_the_slab": 0.41, "straining_the_adsorbate": 3.04, "between_its_periodic_images_without_the_slab": -0.01, "joining_the_two_in_those_shapes": -5.73}, "rVV10's_term_within_the_whole_eV": -1.18, "bader_charges_e": {"net_on_the_adsorbate's_atoms": -0.52, "at_its_closest_bonds_before_and_after": {"adsorbate N (which had bonds to 2 C and 1 Si)": [-1.53, -1.45], "surface W": [-0.06, 0.27]}}, "dipole_of_the_free_adsorbate_debye": 0.69, "work_function_clean_and_covered_eV": [4.99, 3.41], "d_band_centre_of_the_clean_site_from_the_fermi_level_eV": {"W": 0.0}, "structure": {"about": "In Å, from the slab's nearest atom, with z along the outward normal.", "cell_ang": [[10.951, 0.0, 0.0], [-3.65, 10.325, 0.0], [0.0, 0.0, 28.0]], "adsorbate": ["Si -1.57 -0.85 2.35", "H -1.59 -0.84 3.88", "C -2.95 -3.22 2.96", "N -1.75 -2.71 2.27", "C -0.63 -3.44 2.91", "H -2.92 -4.31 2.92", "H -3.87 -2.92 2.46", "H -2.97 -2.89 4.01", "H 0.31 -3.25 2.42", "H -0.83 -4.51 2.82", "H -0.56 -3.17 3.98", "C 1.19 -0.81 2.93", "N 0.11 -0.04 2.27", "C 0.16 1.28 2.94", "H 1.36 -1.77 2.44", "H 0.95 -0.96 3.99", "H 2.12 -0.24 2.84", "H -0.16 1.19 3.99", "H -0.46 2.01 2.43", "H 1.19 1.64 2.89", "C -4.32 -0.35 2.81", "N -3.10 0.22 2.21", "C -3.01 1.56 2.82", "H -4.60 -1.30 2.36", "H -5.15 0.35 2.62", "H -4.21 -0.46 3.90", "H -2.84 1.48 3.90", "H -2.23 2.16 2.36", "H -3.96 2.08 2.65"], "nearest_atoms_of_the_slab": ["W 0.00 0.00 0.00", "W -1.85 -2.62 0.00", "W -2.76 -0.02 -0.04", "W -0.92 2.59 -0.19", "W 0.91 -2.61 -0.20", "W -4.60 -2.62 -0.19", "W -5.52 -0.02 -0.18", "W -3.67 2.59 -0.18", "W -0.93 -5.20 -0.18", "W 2.74 -0.01 -0.18", "W 1.82 2.57 -0.17", "W -3.67 -5.19 -0.17", "W 1.81 -5.17 -0.16", "W 3.63 -2.61 -0.16", "W -6.40 2.56 -0.15"]}}, "as_the_other_functionals_relaxed_it": {"rev-vdW-DF2": {"lattice_longer_by_percent": 0.3, "bond_from_its_N_to_W_ang": 2.28}, "vdW-DF2": {"lattice_longer_by_percent": 2.7, "bond_from_its_N_to_W_ang": 2.42}}, "orbital_levels_from_the_vacuum_eV": {"about": "An empty level within 1.2 eV of the vacuum is left out.", "r²SCAN+rVV10": {"free_adsorbate": {"highest_filled": -4.91}}}, "runs_below": "They are those on the slab with its adsorbate, and any that ran out of memory. The references' had like inputs, and are left out with their warnings. The first steps were stopped after six on purpose, which the DFT code can call a failure.", "run_times": ["relaxations with a learned potential, and not DFT (93 atoms): 22 s on one shared H100.", "search for poses with the learned potential PET-MAD-S 1.6.0 and D3 (93 atoms): 1,044 s on 16 vCPUs (AMD EPYC).", "r²SCAN+rVV10 first steps from several poses in the DFT code, 4 runs (93 atoms): 1,354 to 3,000 s each on 8 vCPUs (AMD EPYC, Intel Xeon).", "r²SCAN+rVV10 relaxation, 3 runs (93 atoms): 649 to 1,757 s each on 8 vCPUs (AMD EPYC).", "run in the DFT code that needed more memory, 4 runs: 194 to 940 s each on 8 vCPUs (AMD EPYC, Intel Xeon).", "r²SCAN+rVV10 single point (93 atoms): 397 s on 16 vCPUs (AMD EPYC).", "r²SCAN+rVV10 single point (93 atoms): 356 s on 8 vCPUs (AMD EPYC).", "rev-vdW-DF2 relaxation, 2 runs (93 atoms): 241 to 606 s each on 8 vCPUs (AMD EPYC).", "rev-vdW-DF2 single point, 2 runs (93 atoms): 104 to 197 s each on 8 vCPUs (AMD EPYC, Intel Xeon).", "vdW-DF2 relaxation, 2 runs (93 atoms): 332 to 879 s each on 16 vCPUs (AMD EPYC).", "vdW-DF2 single point, 2 runs (93 atoms): 96 to 119 s each on 16 vCPUs (AMD EPYC)."]}